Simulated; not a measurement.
{"material": "ZrO2 with Ga on 12.5% of the cation sites and compensating vacancies on 3.12% of the O sites, stress-free", "series": ["Fluorite oxides with 4 Ga on cation sites and 2 anion vacancies, in a cell of 32 formula units, stress-free: the host changes", "ZrO2 with 4 X on cation sites and 2 anion vacancies, in a cell of 32 formula units, stress-free: the element X changes", "ZrO2 with 2n Ga on cation sites and n anion vacancies, in a cell of 32 formula units, stress-free: the number n changes"], "method": "Plane-wave PAW DFT in our DFT code, with static nuclei, in a neutral periodic cell of 32 formula units, Zr28Ga4O62. Structures were searched with the learned potential PET-MAD, which also proposed the steps, and relaxed on r²SCAN+rVV10's forces at the k-point (¼, ¼, ¼). Values in r²SCAN, PBEsol and LDA are each relaxed again in that functional, on its own lattice, and HSE06's are single points on the r²SCAN+rVV10 structures. Energies, gaps and charges are taken on four k-points that include Γ, after a search for lower electronic states, which also tries spin in the main method, and in the others if the gap is narrow. A gap is between the last filled and the first empty level there, a defect's included. The smooth cutoff is centred at 570 eV, or 510 eV in HSE06. The cell's edges are free and its angles held, but for the monoclinic phase's own. The polar phase's long axis is a, its polar and spacer layers alternate along b, and its polar axis is c. Space groups are those of the pure oxides. Each phase was tested for a plateau by relaxing its atoms further, towards 0.001 eV/Å, and then its cell if they moved, and any fall of over 0.5 meV per formula unit was kept. The cations are in one fixed quasi-random arrangement. Coordinations are Hoppe's effective ones, with their weighted bond lengths. PET-MAD tried each compensating vacancy or guest anion on each site in turn, separately in each stress-free phase. With several such vacancies that reaches only a few of their arrangements, so a phase's lowest one may lie several to tens of meV per formula unit under the one that is given. The search for the tetragonal phase leans against forms in which Hf and Zr lose their eighth bond, and of two searches for a sevenfold phase, one that keeps it whole is preferred to one that half collapses. Two cells' levels are lined up by the mean electrostatic potential at their O atoms. There is no vibrational, surface or interface energy.", "known_errors": ["The checks against measurements give mean differences, for r²SCAN+rVV10 unless another method is named. Our marks were set beforehand. A value's is in brackets, and changes between compositions or stresses have to be within 50% of their size, with 80% going the right way.", "The polar phase's lattice constants, against measured ones of HfO2 with Ce, Y or Zr and of ZrO2: 0.6% off on 16 values (mark 1%). This met our marks.", "The HSE06 gap, against a film of Hf0.5Zr0.5O2: 6% too high on 1 value (mark 10%). This met our marks.", "The tetragonal phase's energy over the monoclinic's at 0 K, against the heats of that change in hot HfO2 and ZrO2: 28% too high on 2 values (mark 30%); the change is 98% off. This missed our marks.", "Whether the dopants with which one lab found a high remanent polarisation (Y, La, Sr, Ba, Nd, Sm and Er) favour polar over monoclinic HfO2, at 6.25%, more than those with a low one (Al, Ga, In, Mg, Co and Ni): 42 of 42 pairs go the right way. This met our marks. The order within either group wasn't tested.", "Which way HfO2's phases move with more Y, Sr, Ba, Mg or Ce, against experiment: 5 of 6 go the right way. This met our marks. The wrong one is Mg's.", "Other dopants weren't checked, nor the effects of vacancies or strain.", "VASP's r²SCAN+rVV10 differs by 6% on 23 energies (of 36 meV per formula unit on average).", "In undoped crystals, on 33 energies (of 47 meV per formula unit on average), the differences from the RPA are 6% for r²SCAN+rVV10, 33% for r²SCAN, 13% for PBEsol, 35% for LDA and 50% for HSE06.", "A doped cell's stress-free phases are searched twice, the second time harder. So a lower form may remain.", "Another quasi-random arrangement of the dopants changed 84 energies between phases by 24% on average, and 28 meV per formula unit at most."], "doubts": ["Some of these results are doubtful; see the notes after them."], "energy_over_the_polar_phase_meV_per_formula_unit": {"monoclinic (P2₁/c)": {"r²SCAN+rVV10": -8.9, "r²SCAN": -16.5, "PBEsol": -22.7, "LDA": -13.2, "HSE06": -22.5, "methods_agree_on_the_sign": "yes"}, "antipolar orthorhombic (Pbca)": {"r²SCAN+rVV10": 25.2, "r²SCAN": 33.6, "PBEsol": 26.0, "LDA": 23.0, "HSE06": 39.0, "methods_agree_on_the_sign": "yes"}, "tetragonal (P4₂/nmc)": {"r²SCAN+rVV10": -38.5, "r²SCAN": -32.6, "PBEsol": -35.2, "LDA": -46.9, "HSE06": -30.6, "methods_agree_on_the_sign": "yes"}}, "lowest_of_these": {"r²SCAN+rVV10": "tetragonal", "r²SCAN": "tetragonal", "PBEsol": "tetragonal", "LDA": "tetragonal", "HSE06": "tetragonal"}, "r²SCAN+rVV10_over_the_polar_phase_in_two_other_quasi_random_arrangements_searched_once_meV_per_formula_unit": [{"monoclinic": -22.9, "antipolar": 16.2, "tetragonal": -24.5}, {"monoclinic": -46.5, "antipolar": -3.0, "tetragonal": -41.8}], "changes": {"from": "ZrO2, stress-free", "the monoclinic (P2₁/c) phase's energy over the polar phase's, in meV per formula unit": {"r²SCAN+rVV10": 25.3, "r²SCAN": 33.9, "PBEsol": 30.0, "LDA": 26.3, "HSE06": 40.2, "methods_agree_on_the_sign": "yes"}, "the antipolar orthorhombic (Pbca) phase's energy over the polar phase's, in meV per formula unit": {"r²SCAN+rVV10": 39.0, "r²SCAN": 43.6, "PBEsol": 37.2, "LDA": 36.2, "HSE06": 46.4, "methods_agree_on_the_sign": "yes"}, "the tetragonal (P4₂/nmc) phase's energy over the polar phase's, in meV per formula unit": {"r²SCAN+rVV10": -65.3, "r²SCAN": -63.0, "PBEsol": -61.2, "LDA": -57.0, "HSE06": -62.3, "methods_agree_on_the_sign": "yes"}, "the polar phase's gap, in eV": {"r²SCAN+rVV10": -0.14, "r²SCAN": -0.12, "PBEsol": -0.12, "LDA": -0.13, "HSE06": -0.13, "methods_agree_on_the_sign": "yes"}, "the polar phase's last filled and first empty levels, in eV": {"HSE06": [0.0, -0.13]}}, "phases": {"polar orthorhombic (Pca2₁)": {"search": "PET-MAD relaxed 387 starts, of which 125 kept this phase, and r²SCAN+rVV10 refined 7.", "r²SCAN+rVV10": {"a_b_c_A": [5.262, 5.043, 5.077], "volume_per_cation_site_A3": 33.68, "by_element": {"Ga": {"coordination": 5.1, "bond_A": 1.956, "bader_charge_e": 2.0}, "Zr": {"coordination": 6.3, "bond_A": 2.129, "bader_charge_e": 2.68}, "O": {"coordination": 3.2, "bond_A": 2.105, "bader_charge_e": -1.34}}, "mean_anion_shifts_from_fluorite_A": {"tetragonal_along_a": 0.374, "polar_along_c": 0.176, "antipolar_along_c": 0.208}, "rms_shift_from_the_pure_phase_A": 0.3}, "r²SCAN": {"a_b_c_A": [5.283, 5.054, 5.09]}, "PBEsol": {"a_b_c_A": [5.249, 5.036, 5.068]}, "LDA": {"a_b_c_A": [5.191, 5.002, 5.03]}, "gap_eV": {"r²SCAN+rVV10": 4.26, "r²SCAN": 4.28, "PBEsol": 3.75, "LDA": 3.77, "HSE06": 5.39}, "lowest_sites_found": [{"what": "anion vacancy", "bonded_sites": ["Ga", "Zr", "Zr"], "nearest_dopant_A": 2.1, "nearest_vacancy_A": 2.8}, {"what": "anion vacancy", "bonded_sites": ["Ga", "Zr", "Zr"], "nearest_dopant_A": 2.2, "nearest_vacancy_A": 2.8}]}, "monoclinic (P2₁/c)": {"search": "PET-MAD relaxed 171 starts, of which 167 kept this phase, and r²SCAN+rVV10 refined 18.", "r²SCAN+rVV10": {"a_b_c_A": [5.244, 5.075, 5.201], "angles_deg": [90.0, 90.0, 98.6], "volume_per_cation_site_A3": 34.22, "by_element": {"Ga": {"coordination": 5.5, "bond_A": 1.994, "bader_charge_e": 2.0}, "Zr": {"coordination": 6.5, "bond_A": 2.131, "bader_charge_e": 2.67}, "O": {"coordination": 3.3, "bond_A": 2.113, "bader_charge_e": -1.34}}}, "r²SCAN": {"a_b_c_A": [5.282, 5.099, 5.2], "angles_deg": [90.0, 90.0, 98.8]}, "PBEsol": {"a_b_c_A": [5.253, 5.076, 5.187], "angles_deg": [90.0, 90.0, 98.9]}, "LDA": {"a_b_c_A": [5.198, 5.032, 5.153], "angles_deg": [90.0, 90.0, 98.8]}, "gap_eV": {"r²SCAN+rVV10": 4.11, "r²SCAN": 4.1, "PBEsol": 3.56, "LDA": 3.57, "HSE06": 5.19}, "last_filled_and_first_empty_levels'_shifts_from_the_polar_phase_eV": {"HSE06": [0.0, -0.19]}, "lowest_sites_found": [{"what": "anion vacancy", "bonded_sites": ["Ga", "Zr", "Zr"], "nearest_dopant_A": 2.1, "nearest_vacancy_A": 2.9}, {"what": "anion vacancy", "bonded_sites": ["Ga", "Ga", "Zr", "Zr"], "nearest_dopant_A": 2.1, "nearest_vacancy_A": 2.9}]}, "antipolar orthorhombic (Pbca)": {"search": "PET-MAD relaxed 171 starts, of which 163 kept this phase, and r²SCAN+rVV10 refined 18.", "r²SCAN+rVV10": {"a_b_c_A": [5.211, 5.016, 5.066], "volume_per_cation_site_A3": 33.11, "by_element": {"Ga": {"coordination": 5.5, "bond_A": 2.006, "bader_charge_e": 2.01}, "Zr": {"coordination": 6.6, "bond_A": 2.138, "bader_charge_e": 2.68}, "O": {"coordination": 3.3, "bond_A": 2.119, "bader_charge_e": -1.34}}}, "r²SCAN": {"a_b_c_A": [5.22, 5.031, 5.08]}, "PBEsol": {"a_b_c_A": [5.202, 5.009, 5.057]}, "LDA": {"a_b_c_A": [5.162, 4.972, 5.017]}, "gap_eV": {"r²SCAN+rVV10": 4.13, "r²SCAN": 4.15, "PBEsol": 3.64, "LDA": 3.63, "HSE06": 5.23}, "last_filled_and_first_empty_levels'_shifts_from_the_polar_phase_eV": {"HSE06": [0.02, -0.14]}, "lowest_sites_found": [{"what": "anion vacancy", "bonded_sites": ["Ga", "Zr", "Zr"], "nearest_dopant_A": 2.2, "nearest_vacancy_A": 2.9}, {"what": "anion vacancy", "bonded_sites": ["Ga", "Ga", "Zr", "Zr"], "nearest_dopant_A": 2.2, "nearest_vacancy_A": 2.9}]}, "tetragonal (P4₂/nmc)": {"search": "PET-MAD relaxed 187 starts, of which 187 kept this phase, and r²SCAN+rVV10 refined 18.", "r²SCAN+rVV10": {"a_b_c_A": [5.149, 5.061, 5.105], "volume_per_cation_site_A3": 33.25, "by_element": {"Ga": {"coordination": 4.3, "bond_A": 1.9, "bader_charge_e": 1.97}, "Zr": {"coordination": 6.6, "bond_A": 2.144, "bader_charge_e": 2.69}, "O": {"coordination": 3.2, "bond_A": 2.108, "bader_charge_e": -1.34}}, "rms_shift_from_the_pure_phase_A": 0.4, "share_of_Hf_and_Zr_with_eight_bonds_of_those_that_vacancies_allow": 0.48}, "r²SCAN": {"a_b_c_A": [5.167, 5.072, 5.117]}, "PBEsol": {"a_b_c_A": [5.136, 5.052, 5.095]}, "LDA": {"a_b_c_A": [5.09, 5.013, 5.053]}, "gap_eV": {"r²SCAN+rVV10": 4.22, "r²SCAN": 4.24, "PBEsol": 3.68, "LDA": 3.7, "HSE06": 5.35}, "last_filled_and_first_empty_levels'_shifts_from_the_polar_phase_eV": {"HSE06": [0.01, -0.03]}, "lowest_sites_found": [{"what": "anion vacancy", "bonded_sites": ["Ga", "Ga", "Zr", "Zr"], "nearest_dopant_A": 2.1, "nearest_vacancy_A": 3.2}, {"what": "anion vacancy", "bonded_sites": ["Ga", "Zr", "Zr", "Zr"], "nearest_dopant_A": 2.1, "nearest_vacancy_A": 3.2}]}, "non-polar orthorhombic (Pbcn)": {"search": "PET-MAD relaxed 387 starts, of which 0 kept this phase, and r²SCAN+rVV10 refined 2.", "not_found": "In r²SCAN+rVV10 it relaxed to a structure nearer to the tetragonal phase. It ended 0.33 Å rms from the pure tetragonal phase, with 3 atoms over 0.7 Å from its sites, and 13% of the way to the antipolar phase. That end lies at -13.2 meV per formula unit from the polar phase."}}, "r²SCAN+rVV10_structure_of_the_polar_phase": {"cell_A": [[10.524, 0.0, 0.0], [0.0, 10.086, 0.0], [0.0, 0.0, 10.154]], "fractional_positions": {"Ga": "0.9998 0.0016 0.0052; 0.2124 0.4997 0.2576; 0.5292 0.4982 0.5142; 0.5030 0.7089 0.7248", "Zr": "0.0149 0.0078 0.4953; 0.9883 0.2381 0.2416; 0.9780 0.2348 0.7493; 0.0179 0.5091 0.9968; 0.0060 0.4975 0.5018; 0.9982 0.7526 0.2436; 0.9892 0.7483 0.7433; 0.2445 0.0147 0.2386; 0.2311 0.0263 0.7619; 0.2713 0.2718 0.0267; 0.2609 0.2479 0.5022; 0.2381 0.5121 0.7431; 0.2652 0.7375 0.9975; 0.2541 0.7243 0.4705; 0.5062 0.0215 0.0248; 0.5072 0.0017 0.5013; 0.4958 0.2734 0.2758; 0.4803 0.2441 0.7550; 0.5225 0.5189 0.9881; 0.4913 0.7354 0.2528; 0.7364 0.0033 0.2492; 0.7200 0.9975 0.7578; 0.7608 0.2438 0.9974; 0.7615 0.2320 0.4965; 0.7383 0.5054 0.2474; 0.7438 0.5063 0.7474; 0.7709 0.7466 0.9954; 0.7628 0.7389 0.4970", "O": "0.1467 0.1468 0.1275; 0.1143 0.1362 0.3730; 0.1269 0.1515 0.6250; 0.0875 0.1015 0.8762; 0.0769 0.3984 0.1651; 0.1752 0.4057 0.4233; 0.0661 0.4079 0.6785; 0.1848 0.4135 0.9191; 0.1491 0.6333 0.1277; 0.0958 0.6307 0.3737; 0.1411 0.6424 0.6199; 0.1140 0.6497 0.8737; 0.0923 0.8924 0.1232; 0.1649 0.8846 0.3773; 0.0922 0.8991 0.6541; 0.2818 0.8595 0.8408; 0.3998 0.1415 0.1455; 0.3612 0.1124 0.3854; 0.3777 0.0979 0.6362; 0.3493 0.1194 0.8979; 0.3277 0.3742 0.1875; 0.4277 0.3584 0.4433; 0.3147 0.3405 0.6804; 0.4326 0.3547 0.9252; 0.4097 0.6439 0.0954; 0.3351 0.6207 0.3298; 0.3931 0.6170 0.5988; 0.3770 0.6187 0.8541; 0.3449 0.8914 0.1098; 0.4116 0.8466 0.4164; 0.6433 0.1386 0.1279; 0.6114 0.1344 0.3794; 0.6290 0.1296 0.6298; 0.5975 0.1431 0.8836; 0.5759 0.4107 0.1608; 0.6683 0.3876 0.4080; 0.5703 0.4028 0.6775; 0.6874 0.4125 0.9199; 0.6501 0.6464 0.1239; 0.5993 0.6259 0.3759; 0.6430 0.6269 0.6170; 0.6200 0.6513 0.8627; 0.5717 0.9067 0.1836; 0.6705 0.8975 0.4237; 0.5424 0.8831 0.6768; 0.6601 0.9048 0.9334; 0.8938 0.1038 0.1124; 0.8633 0.1048 0.3683; 0.8836 0.0994 0.6182; 0.8373 0.1210 0.8596; 0.8244 0.3418 0.1703; 0.9258 0.3376 0.4174; 0.8212 0.3432 0.6618; 0.9340 0.3424 0.9218; 0.8981 0.6130 0.1252; 0.8543 0.6038 0.3778; 0.8906 0.6120 0.6258; 0.8694 0.6121 0.8741; 0.8303 0.8480 0.1689; 0.9253 0.8455 0.4186; 0.8145 0.8422 0.6735; 0.9280 0.8607 0.9101"}}, "notes_on_the_results": {"doubts": ["The cell that is listed as the polar phase is strongly distorted, and lies 32% of the way to the tetragonal phase. The other energies count from it.", "The cell that is listed as tetragonal is so only on average. It has distorted with the cell's own period, and only 48% of the Hf and Zr that could have eight bonds keep them. An undistorted tetragonal phase would lie higher."]}, "run_times": ["one phase's search with PET-MAD, and its r²SCAN+rVV10 relaxations in our DFT code, 15 runs (94 atoms): 1,071 to 2,550 s each on 4 vCPUs (AMD EPYC).", "one phase's search with PET-MAD, and its r²SCAN+rVV10 relaxations in our DFT code, 5 runs (94 atoms): 1,800 to 3,860 s each on 8 vCPUs (AMD EPYC).", "tighter r²SCAN+rVV10 relaxations of the phases in our DFT code, 12 runs (94 atoms): 43 to 126 s each on 8 vCPUs (AMD EPYC, Intel Xeon).", "r²SCAN+rVV10 single points in our DFT code, with a search for lower electronic states and Bader charges (94 atoms): 760 s on 16 vCPUs (AMD EPYC).", "the phases, bands and saddle relaxed again in r²SCAN, in our DFT code, with steps from PET-MAD (94 atoms): 645 s on 8 vCPUs (AMD EPYC).", "tighter r²SCAN relaxations of the phases in our DFT code (94 atoms): 1,242 s on 8 vCPUs (Intel Xeon).", "r²SCAN single points in our DFT code, with a search for lower electronic states (94 atoms): 175 s on 16 vCPUs (AMD EPYC).", "the phases, bands and saddle relaxed again in PBEsol, in our DFT code, with steps from PET-MAD (94 atoms): 590 s on 8 vCPUs (AMD EPYC).", "tighter PBEsol relaxations of the phases in our DFT code (94 atoms): 1,185 s on 8 vCPUs (Intel Xeon).", "PBEsol single points in our DFT code, with a search for lower electronic states (94 atoms): 38 s on 16 vCPUs (AMD EPYC).", "the phases, bands and saddle relaxed again in LDA, in our DFT code, with steps from PET-MAD (94 atoms): 544 s on 8 vCPUs (AMD EPYC).", "tighter LDA relaxations of the phases in our DFT code (94 atoms): 117 s on 8 vCPUs (AMD EPYC).", "LDA single points in our DFT code, with a search for lower electronic states (94 atoms): 50 s on 16 vCPUs (AMD EPYC).", "HSE06 single points in our DFT code, with a search for lower electronic states (94 atoms): 54 s on one H200.", "r²SCAN+rVV10 single points in our DFT code, with a search for lower electronic states, 2 runs (94 atoms): 117 to 119 s each on 8 vCPUs (AMD EPYC)."]}